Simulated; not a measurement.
{"formula": "TeSO4", "space_group": "Ima2", "property": "relaxed structure and formation energy", "method": {"name": "r²SCAN", "program": "our DFT code", "known_error": "On oxides and halides in our tests, it missed measured formation enthalpies by 0.07 eV per atom and volumes by 1% on average. Its competing phases and elements may have used any of our builds. Put on one zero, their energies agreed within 0.13 meV per atom in nine of ten, but about one magnetic run in fifty ended in another state."}, "notes": ["A learned potential took the relaxation's first steps, and DFT finished it. No distortion of lower symmetry was looked for, except any that an order of spins or orbitals brings, so the crystal may be unstable against one.", "The values with spin–orbit coupling rest on a further run, with no atom moved. All the others leave it out. In our tests on six compounds, our DFT code and VASP differed by 0.01 eV per atom on average in the coupling's effect on the formation energy.", "The hull is built from a list of measured and predicted phases of these elements, in the same method. Most of those were relaxed by a learned potential and then loosely by DFT, which in a few left the potential's cell as it was.", "A label such as O1 counts that element's sites, in the structure's order.", "Our list of phases has no other structure of this formula, so none was compared.", "The gap in r²SCAN is typically 20 to 30% too narrow, by our tests.", "With spin–orbit coupling a gap in r²SCAN is usually too narrow, so it needn't be nearer the real one than the gap without."], "values": {"formation_energy_eV_per_atom": -1.053, "energy_above_hull_meV_per_atom": 92, "cohesive_energy_eV_per_atom": 3.82, "band_gap_eV": 3.52, "gap_is_direct": false, "least_direct_gap_eV": 3.8, "density_g_per_cm3": 4.11, "volume_Å3_per_atom": 15.06, "magnetic_order": "none", "formation_energy_with_spin_orbit_eV_per_atom": -1.042, "band_gap_with_spin_orbit_eV": 3.32, "least_direct_gap_with_spin_orbit_eV": 3.57, "dimensions_of_bonding": 3, "is_polar": true, "nearest_neighbours_Å": {"S–O": 1.52, "Te–O": 1.9}, "neighbours": {"Te": "5 O at 1.90 to 2.26 Å", "S": "3 O (1 at 1.52 and 2 at 1.56 Å)", "O1": "2 Te at 1.90 and 2.04 Å (129° apart)", "O2": "1 S at 1.52 Å and 1 Te at 2.26 Å (S–O–Te 125°)", "O3": "1 S at 1.56 Å and 1 Te at 2.12 Å (S–O–Te 139°)"}, "lowest_mixture_of_other_formulas": [{"formula": "Te2SO7", "space_group": "Pmn2_1", "share_of_atoms": 0.556, "formation_energy_eV_per_atom": -1.214, "structure_is_from": "the Materials Project"}, {"formula": "TeSO5", "space_group": "P-1", "share_of_atoms": 0.389, "formation_energy_eV_per_atom": -1.209, "structure_is_from": "the Materials Project"}, {"formula": "S", "share_of_atoms": 0.056}], "energy_above_that_mixture_meV_per_atom": 92}, "structure": {"cell": {"a": 6.582, "b": 12.259, "c": 4.478}, "sites": [["Te", "4b", 0.25, 0.1373, 0], ["S", "4b", 0.25, 0.6253, 0.2722], ["O", "4b", 0.25, 0.2012, 0.6138], ["O", "4b", 0.25, 0.5056, 0.1798], ["O", "8c", 0.072, 0.636, 0.5011]], "relaxed_in": "r²SCAN", "before_relaxation": {"source": "a guess, made by putting other elements into another crystal's structure, and relaxing or resizing it with learned potentials", "space_group": "Ima2", "cell": {"a": 6.611, "b": 12.207, "c": 4.492}, "sites": [["Te", "4b", 0.25, 0.1365, 0], ["S", "4b", 0.25, 0.6266, 0.273], ["O", "4b", 0.25, 0.2008, 0.6137], ["O", "4b", 0.25, 0.5067, 0.1795], ["O", "8c", 0.0732, 0.6384, 0.5006]]}}, "repeats": [{"of": "relaxation and ground state", "report": ["VASP relaxed TeSO₄ again in r²SCAN, from our DFT code's structure but with its own starting spins, with VASP's own PAW files and energies of the elements. Our DFT code's values are in brackets.", "It has space group Ima2, with a = 6.579 Å (6.582 Å), b = 12.244 Å (12.259 Å), c = 4.470 Å (4.478 Å), and no atom shifted by more than 0.005 Å within the cell.", "Formation energy: −1.064 eV per atom (−1.053).", "Volume: 15.00 Å³ per atom (15.06).", "Gap: 3.53 eV (3.52)."], "run_times": {"this_calculation": ["The learned potential PET-OMat, finite-difference Hessian to precondition DFT's relaxation (12 atoms): 7 s on 4 vCPUs (AMD EPYC)."]}}], "notes_on_the_results": {"notes": ["Through its 5 O, Te shares corners with 2 Te (Te–O–Te 129°) and 3 S. Through its 3 O, S shares corners with 3 Te.", "The formation energy is relative to trigonal Te, orthorhombic S₈ and O₂ molecules.", "The relaxed crystal is itself among the listed phases, one built by analogy with a form of TeSeO₄.", "No moments survive from a start with parallel spins.", "The band gap is indirect, from the zone-boundary point k = (0, 0.5, 0.5) to a point near k = (0.5, 0.4, 0.32). The least direct gap lies at a point near k = (0.41, 0.62, 0.38). Here k is in the reciprocal axes of the conventional cell."]}, "run_times": {"relaxation_and_ground_state": ["The learned potential PET-MAD, first guess at the structure, which DFT may not use (12 atoms): 13 s on 4 vCPUs (AMD EPYC).", "Our DFT code, r²SCAN single point, 3 runs (12 atoms): from 8 s (45 k-points) to 15 s (48 k-points, spin-polarised) on 4 vCPUs (AMD EPYC), summing to 36 s.", "Our DFT code, r²SCAN relaxation (12 atoms, 48 k-points, 7 steps): 12 s on 4 vCPUs (AMD EPYC).", "Our DFT code, r²SCAN single point with band energies, 3 runs (12 atoms, 48 k-points): from 11 s (bands at 30 k-points) to 17 s (bands at 80 k-points) on 4 vCPUs (AMD EPYC), summing to 43 s.", "Our DFT code, r²SCAN+SOC single point with band energies, 2 runs (12 atoms, 45 k-points): 9 s (with a search for the band edges over many further k-points) and 10 s (bands at 13 k-points) on 16 vCPUs (AMD EPYC).", "Together these used 12 vCPU-minutes."]}}